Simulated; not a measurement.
{"formula": "ThAl2", "space_group": "P6/mmm", "property": "plasma frequency and Fermi velocity", "method": {"name": "r²SCAN", "program": "The DFT code and BoltzTraP2 26.3.1", "known_error": "In our tests on 28 metals, its plasma frequencies missed the measured ones by 13% in the median and were mostly too high, most of all in the magnets Fe and FeSn, at 1.7 and 2.6 times the measured."}, "notes": ["BoltzTraP2 interpolated the bands from 10592 irreducible k-points. The sums over the Fermi surface are at 300 K, without spin–orbit coupling. The plasma frequency is Drude's, unscreened. All electrons are taken to have one mean free path λ, which isn't calculated. Correlations that make electrons heavier are left out."], "values": {"plasma_frequency_eV": 2.18, "rms_fermi_velocity_1e5_m_per_s": 5.21, "resistivity_times_mean_free_path_1e-16_ohm_m2": 57.3, "lowest_plasma_frequency_eV": 1.94, "highest_plasma_frequency_eV": 2.28, "resistivity_times_mean_free_path_along_best_axis_1e-16_ohm_m2": 52.8, "resistivity_times_mean_free_path_along_worst_axis_1e-16_ohm_m2": 68.9}, "structure": {"cell": {"a": 4.403, "c": 4.189}, "sites": [["Th", "1a", 0, 0, 0], ["Al", "2d", "1/3", "2/3", 0.5]], "relaxed_in": "r²SCAN", "starting_structure": "a measured one from the Crystallography Open Database"}, "ground_state": {"method": "r²SCAN", "program": "dft", "energy_above_hull_meV_per_atom": 0, "magnetic_order": "none"}, "notes_on_the_results": {"notes": ["The plasma frequency is 2.28 eV in the ab plane and 1.94 along c, with a root mean square of 2.18. On their own k-mesh, these sums have 0.16 states per eV and atom at the Fermi level.", "The resistivity times λ is 52.8 × 10⁻¹⁶ Ω m² in the ab plane and 68.9 along c, with a harmonic mean of 57.3."]}, "run_times": {"this_property": ["r²SCAN single point with band energies, 8 runs (3 atoms, 810 k-points): from 6 s (bands at 96 k-points) to 11 s (bands at 320 k-points) on 4 vCPUs (AMD EPYC), summing to 68 s.", "r²SCAN single point with band energies, 5 runs (3 atoms, 810 k-points): from 7 s (bands at 1,456 k-points) to 13 s (bands at 3,530 k-points) on 16 vCPUs (AMD EPYC), summing to 54 s.", "BoltzTraP2, band interpolation and Boltzmann transport, 4 runs (3 atoms): from 6 s (4 bands, 576 irreducible k-points) to 25 s (5 bands, 1,456 irreducible k-points) on 4 vCPUs, summing to 49 s.", "BoltzTraP2, band interpolation and Boltzmann transport, 2 runs (3 atoms): 90 s (4 bands, 3,887 irreducible k-points) and 12 min (5 bands, 10,592 irreducible k-points) on 32 vCPUs (AMD EPYC).", "Together these used 7.7 vCPU-hours."]}}